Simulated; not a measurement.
{"formula": "SrNiRu2O8", "space_group": "C2/m", "property": "band gap and magnetic moments under pressure", "method": {"name": "r²SCAN+U (U = 2.4 eV on Ni), from cells of slightly less and more volume with the shape and atoms relaxed, at 0 K", "program": "dft", "known_error": "In our tests of r²SCAN on nine mostly stiff crystals without moments, the gap's dE/d ln V was on average 1.0 eV from the measured one and its dE/dP 7 meV per GPa, though a soft crystal's error per GPa can be many times that, and those tests say nothing of a magnet's slopes."}, "notes": ["The remaining notes are on the crystal's structure and ground state.", "r²SCAN+U can choose the wrong magnetic order, or give one to a crystal that really has none."], "caution": "The crystal's structure or ground state is in some doubt; see the notes after the results.", "values": {"gap_slope_with_pressure_meV_per_GPa": -63.4, "gap_slope_with_log_volume_eV": 2.16, "least_direct_gap_slope_with_log_volume_eV": 2.17, "log_moment_slope_with_log_volume": 0.17, "hydrostatic_bulk_modulus_GPa": 34.0}, "structure": {"cell": {"a": 8.348, "b": 5.755, "c": 7.321, "beta": 94.07}, "sites": [["Sr", "2a", 0, 0, 0], ["Ni", "2c", 0, 0, 0.5], ["Ru", "4i", 0.3792, 0, 0.7126], ["O", "4i", 0.2374, 0, 0.5249], ["O", "4i", 0.2962, 0, 0.9275], ["O", "8j", 0.0051, 0.2391, 0.2926]], "relaxed_in": "r²SCAN+U (U = 2.4 eV on Ni)", "starting_structure": "a calculated one from the Alexandria database"}, "ground_state": {"method": "r²SCAN+U", "program": "dft", "energy_above_hull_meV_per_atom": 102, "band_gap_eV": 0.86, "magnetic_order": "antiferromagnetic"}, "notes_on_the_results": {"notes": ["With 2% less and more volume (steps of 0.02 in ln V), and the shape and atoms relaxed, in the same magnetic order, the pressure changes by +0.70 and −0.66 GPa, which is a bulk modulus of 34.0 GPa. Each 1% of volume changes a by 0.71%, b by 0.05% and c by 0.20%, and the angles too.", "The r²SCAN+U gap changes by −42 meV when squeezed and by +44 meV when stretched, so dE/d ln V is 2.16 eV and dE/dP is −63.4 meV per GPa.", "The gap stays direct, so the least direct gap has nearly the same slope.", "The integral of the spin density's size, which is 0.46 μB per atom, changes by −0.36% when squeezed and by +0.33% when stretched, so d ln m/d ln V is 0.17.", "The remaining notes are on the crystal's structure and ground state.", "The crystal has moments on Ru, which has no U, and in our tests on such compounds the gap in r²SCAN+U was typically a third of HSE06's.", "The ground state leaves out spin–orbit coupling, which is strong on Ru, and can change or remove the moments, and with them the order and any gap."]}, "run_times": {"this_property": ["r²SCAN+U relaxation in a fixed cell, 7 runs (24 atoms, 120 k-points, spin-polarised): from 45 s (2 steps) to 1.8 min (5 steps) on 16 vCPUs (AMD EPYC), summing to 9.0 min.", "r²SCAN+U single point with band energies, 3 runs (24 atoms, 120 k-points, bands at 40 k-points, spin-polarised): 28 to 33 s each on 16 vCPUs (AMD EPYC), summing to 93 s.", "Together these used 2.8 vCPU-hours."]}}